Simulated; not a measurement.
{"material": "amorphous Ga₀.₉Ti₀.₁O₁.₅₅ on InAlAs₂", "family": "amorphous insulators on silicon, germanium and other cubic channels", "design": {"channel": "InAlAs2", "host": "Ga", "guest": "Ti", "share": 0.1, "nitrogen": 0}, "what": "one cell of amorphous Ga₀.₉Ti₀.₁O₁.₅₅", "formula": "Ga42Ti5O73", "method": "Quenched from the melt with the learned potential PET-MAD, which also gave the vibrations, and relaxed with its cell in r²SCAN (our DFT code). The gap with vibrations is from one snapshot, so its difference from the gap at rest is noisy. A gap is at Γ. It passes over one filled level for every 20 anions, and up to as many empty ones that are spread over fewer than ten atoms. The optical permittivity is from r²SCAN in VASP.", "check_against_measurements": {"summary": "This method failed its check, against internal photoemission from one group on 12 channels and photoemission from seven groups on silicon. Between channels, a change in the insulator's conduction edge over the channel's valence edge was 0.68 eV off (root mean square), where 0.5 was allowed and predicting no change gives 0.70. A change of insulator was 0.69 eV off for electrons, against 0.64, and 0.87 for holes, against 0.92. Without silica, both were about twice as far off as predicting no change. Against internal photoemission, the conduction edges of insulators other than silica lay 0.5 eV too low on silicon, on average, and 0.5 eV too high on germanium. Barriers for holes were 0.7 eV too high on average, and Al₂O₃'s and HfO₂'s on silicon 0.9 to 2.3 eV too high. Nine of the alloy channels weren't compared, SiGe among them. The channel's gap, which the barrier for electrons subtracts, is unchecked, as are the density, the permittivity and the bonds.", "properties": {}}, "caveats": ["By our own rule, a cell is partly crystallised if its cations' strongest Bragg peak is over half a perfect crystal's. Glassy ones have 0.15 to 0.4 of it, and some lie between.", "The hybrid's gaps of these glasses can miss those of real films by about 2 eV either way. Silica's is 9.9 eV against a measured 8.9 (Afanas'ev and Stesmans, 2000)."], "quench_ps": 14.1, "partly_crystallised": false, "density_g_cm3": 4.906, "optical_permittivity_zz": 3.593, "gap_ev": {"r2scan": 3.006, "hse06": 4.152, "dielectric_dependent_pbe0": 5.172, "dielectric_dependent_pbe0_with_vibrations": 4.947}, "cations": {"Ga": {"anions_around": 4.69, "median_bond_angstrom": 1.908}, "Ti": {"anions_around": 4.8, "median_bond_angstrom": 1.887}}, "largest_force_left_ev_angstrom": 0.052, "structure_from_learned_potential": {"lattice_angstrom": [[11.387, 0.0, 0.0], [0.0, 11.387, 0.0], [0.0, 0.0, 11.387]], "sites_fractional": [["O", 0.3451, 0.5203, 0.3309], ["O", 0.9795, 0.3925, 0.7502], ["O", 0.6603, 0.317, 0.7824], ["O", 0.0941, 0.8983, 0.1918], ["O", 0.503, 0.9042, 0.8919], ["O", 0.8969, 0.6203, 0.6039], ["O", 0.6738, 0.9415, 0.0215], ["Ga", 0.1941, 0.4638, 0.3798], ["O", 0.148, 0.4976, 0.2109], ["O", 0.5113, 0.8457, 0.2059], ["O", 0.0638, 0.2168, 0.5639], ["O", 0.904, 0.4292, 0.1969], ["O", 0.4974, 0.3718, 0.9455], ["O", 0.3107, 0.2273, 0.9073], ["Ga", 0.5053, 0.7553, 0.8263], ["O", 0.4652, 0.6382, 0.9283], ["Ga", 0.7749, 0.6948, 0.707], ["Ga", 0.9901, 0.1031, 0.4498], ["Ti", 0.683, 0.4336, 0.6827], ["Ti", 0.9941, 0.2411, 0.7072], ["O", 0.3034, 0.184, 0.4393], ["Ga", 0.2978, 0.6143, 0.9263], ["Ga", 0.6655, 0.3296, 0.9441], ["Ga", 0.2867, 0.0147, 0.505], ["Ga", 0.1602, 0.6549, 0.1799], ["Ti", 0.1147, 0.4247, 0.8386], ["Ga", 0.7729, 0.0584, 0.0668], ["O", 0.8103, 0.614, 0.3467], ["O", 0.84, 0.0351, 0.4961], ["Ga", 0.9781, 0.3513, 0.3224], ["Ga", 0.4999, 0.9194, 0.0557], ["Ga", 0.9768, 0.8439, 0.297], ["O", 0.9847, 0.9325, 0.6734], ["O", 0.029, 0.4941, 0.4098], ["Ti", 0.2123, 0.1342, 0.8065], ["Ti", 0.5769, 0.1771, 0.172], ["Ga", 0.2297, 0.4087, 0.105], ["O", 0.3099, 0.2779, 0.1549], ["O", 0.1356, 0.309, 0.3372], ["O", 0.6703, 0.4851, 0.0153], ["Ga", 0.3138, 0.1358, 0.0464], ["O", 0.4825, 0.3635, 0.4431], ["Ga", 0.4335, 0.6808, 0.2714], ["O", 0.6715, 0.7603, 0.8183], ["O", 0.6371, 0.1675, 0.5125], ["Ga", 0.8858, 0.5893, 0.1997], ["O", 0.2403, 0.4141, 0.5296], ["O", 0.9446, 0.0191, 0.3011], ["O", 0.8952, 0.2378, 0.403], ["Ga", 0.0128, 0.6513, 0.7084], ["Ga", 0.7047, 0.7397, 0.3965], ["O", 0.3639, 0.6163, 0.5611], ["Ga", 0.5993, 0.0119, 0.5611], ["Ga", 0.5088, 0.5168, 0.0341], ["O", 0.3357, 0.9488, 0.3514], ["O", 0.823, 0.9951, 0.8377], ["O", 0.7593, 0.5436, 0.7796], ["O", 0.9981, 0.2229, 0.1681], ["Ga", 0.0342, 0.0606, 0.1661], ["O", 0.3356, 0.5163, 0.0556], ["O", 0.6801, 0.9658, 0.6854], ["Ga", 0.8407, 0.0067, 0.6667], ["Ga", 0.8025, 0.5271, 0.935], ["O", 0.4652, 0.7771, 0.6729], ["O", 0.2579, 0.1074, 0.6595], ["O", 0.5551, 0.3257, 0.2046], ["O", 0.2788, 0.7349, 0.2551], ["Ga", 0.9436, 0.6243, 0.4507], ["Ga", 0.23, 0.8614, 0.9437], ["O", 0.1663, 0.2905, 0.7498], ["O", 0.4483, 0.0514, 0.5362], ["O", 0.2881, 0.7533, 0.8313], ["O", 0.2525, 0.8783, 0.5847], ["O", 0.8049, 0.8389, 0.3068], ["Ga", 0.7757, 0.9951, 0.3469], ["O", 0.9301, 0.0316, 0.0411], ["O", 0.8902, 0.624, 0.0324], ["Ga", 0.255, 0.8996, 0.2189], ["O", 0.0069, 0.6925, 0.2251], ["Ga", 0.481, 0.1994, 0.4576], ["O", 0.9084, 0.7307, 0.8072], ["O", 0.1658, 0.6838, 0.0199], ["Ga", 0.2436, 0.2028, 0.2874], ["O", 0.6288, 0.93, 0.4193], ["O", 0.0659, 0.859, 0.9262], ["O", 0.8498, 0.3677, 0.9507], ["Ga", 0.3992, 0.4536, 0.5677], ["O", 0.6857, 0.197, 0.0357], ["Ga", 0.0874, 0.8661, 0.5633], ["O", 0.8521, 0.1771, 0.6659], ["O", 0.3287, 0.8799, 0.0712], ["Ga", 0.4953, 0.9551, 0.3266], ["O", 0.276, 0.4788, 0.8297], ["Ga", 0.3891, 0.3516, 0.8292], ["O", 0.7635, 0.3895, 0.5577], ["O", 0.4653, 0.086, 0.082], ["O", 0.2374, 0.027, 0.9272], ["O", 0.7147, 0.083, 0.2226], ["O", 0.119, 0.0057, 0.4605], ["O", 0.0695, 0.5805, 0.844], ["O", 0.0438, 0.1224, 0.8225], ["Ga", 0.2975, 0.7389, 0.6544], ["Ga", 0.6753, 0.9205, 0.8555], ["Ga", 0.952, 0.3354, 0.0672], ["Ga", 0.5262, 0.67, 0.5637], ["O", 0.0073, 0.7793, 0.4432], ["Ga", 0.9743, 0.983, 0.8822], ["O", 0.3924, 0.3215, 0.6706], ["O", 0.6908, 0.7195, 0.5634], ["Ga", 0.2313, 0.2615, 0.5839], ["O", 0.5417, 0.6969, 0.3972], ["O", 0.2099, 0.0835, 0.177], ["O", 0.1025, 0.3792, 0.9959], ["Ga", 0.782, 0.2353, 0.5233], ["Ga", 0.4785, 0.4361, 0.295], ["O", 0.5022, 0.1213, 0.3096], ["O", 0.5238, 0.5653, 0.1954], ["Ga", 0.0083, 0.705, 0.9448], ["O", 0.5503, 0.5157, 0.6312], ["O", 0.1335, 0.7093, 0.6305]]}, "structure_after_r2scan": {"lattice_angstrom": [[11.363, 0.106, 0.15], [0.106, 11.517, -0.082], [0.15, -0.082, 11.218]], "sites_fractional": [["O", 0.3192, 0.4323, 0.2943], ["O", 0.9847, 0.3968, 0.7534], ["O", 0.6598, 0.3211, 0.7787], ["O", 0.0977, 0.8928, 0.1918], ["O", 0.4995, 0.9065, 0.8883], ["O", 0.9001, 0.6176, 0.6084], ["O", 0.6713, 0.94, 0.0219], ["Ga", 0.1758, 0.4475, 0.3842], ["O", 0.1344, 0.5051, 0.2104], ["O", 0.5157, 0.8549, 0.2083], ["O", 0.0633, 0.219, 0.5657], ["O", 0.8992, 0.4275, 0.1949], ["O", 0.4978, 0.3713, 0.9444], ["O", 0.3233, 0.2138, 0.8951], ["Ga", 0.5, 0.7572, 0.8242], ["O", 0.4661, 0.6398, 0.9283], ["Ga", 0.777, 0.6929, 0.71], ["Ga", 0.989, 0.1051, 0.4526], ["Ti", 0.6795, 0.4412, 0.6859], ["Ti", 0.9935, 0.2454, 0.7126], ["O", 0.3044, 0.1908, 0.4388], ["Ga", 0.2985, 0.6117, 0.9227], ["Ga", 0.6672, 0.3298, 0.944], ["Ga", 0.2835, 0.0147, 0.5077], ["Ga", 0.1673, 0.6577, 0.1833], ["Ti", 0.1204, 0.4256, 0.8424], ["Ga", 0.7768, 0.0552, 0.0529], ["O", 0.8138, 0.62, 0.3473], ["O", 0.8401, 0.0353, 0.5007], ["Ga", 0.966, 0.3398, 0.3151], ["Ga", 0.5007, 0.9237, 0.0539], ["Ga", 0.9789, 0.8449, 0.2996], ["O", 0.9815, 0.9371, 0.6852], ["O", 0.0157, 0.4855, 0.413], ["Ti", 0.2119, 0.1308, 0.8063], ["Ti", 0.5792, 0.1765, 0.1667], ["Ga", 0.2497, 0.4155, 0.1356], ["O", 0.3018, 0.2646, 0.1397], ["O", 0.1228, 0.2978, 0.3365], ["O", 0.6674, 0.4849, 0.0191], ["Ga", 0.3124, 0.1292, 0.0409], ["O", 0.4896, 0.3731, 0.4457], ["Ga", 0.4545, 0.7096, 0.2608], ["O", 0.6681, 0.7629, 0.8159], ["O", 0.6312, 0.1743, 0.5229], ["Ga", 0.8977, 0.5864, 0.2022], ["O", 0.2349, 0.4187, 0.5347], ["O", 0.9482, 0.0212, 0.3029], ["O", 0.8877, 0.2342, 0.407], ["Ga", 0.0164, 0.648, 0.7107], ["Ga", 0.7119, 0.7483, 0.3981], ["O", 0.3661, 0.6161, 0.5441], ["Ga", 0.5987, 0.0188, 0.5641], ["Ga", 0.5061, 0.5177, 0.0318], ["O", 0.3356, 0.9507, 0.3524], ["O", 0.8181, 0.002, 0.8462], ["O", 0.7575, 0.5451, 0.785], ["O", 0.9877, 0.2201, 0.1649], ["Ga", 0.0348, 0.0594, 0.1633], ["O", 0.3359, 0.5191, 0.055], ["O", 0.6774, 0.9722, 0.6888], ["Ga", 0.8365, 0.0166, 0.6714], ["Ga", 0.8033, 0.5248, 0.9401], ["O", 0.4634, 0.7741, 0.6673], ["O", 0.2571, 0.1072, 0.6553], ["O", 0.5585, 0.3252, 0.1968], ["O", 0.2897, 0.7314, 0.2584], ["Ga", 0.9432, 0.6254, 0.4516], ["Ga", 0.2296, 0.8567, 0.9473], ["O", 0.1686, 0.2876, 0.7535], ["O", 0.4481, 0.0489, 0.5266], ["O", 0.2936, 0.7509, 0.8284], ["O", 0.2512, 0.8799, 0.5889], ["O", 0.8093, 0.8445, 0.305], ["Ga", 0.7789, 0.0013, 0.3439], ["O", 0.9358, 0.0238, 0.0379], ["O", 0.8936, 0.6204, 0.035], ["Ga", 0.2557, 0.9, 0.2214], ["O", 0.0109, 0.6943, 0.2291], ["Ga", 0.4783, 0.2081, 0.4616], ["O", 0.9083, 0.7295, 0.8115], ["O", 0.1713, 0.6905, 0.0217], ["Ga", 0.2454, 0.2041, 0.2846], ["O", 0.6339, 0.9378, 0.4197], ["O", 0.0679, 0.855, 0.9195], ["O", 0.8464, 0.3649, 0.9496], ["Ga", 0.3966, 0.4564, 0.5703], ["O", 0.6844, 0.1915, 0.0249], ["Ga", 0.086, 0.8667, 0.5684], ["O", 0.8499, 0.1837, 0.672], ["O", 0.3326, 0.8783, 0.0718], ["Ga", 0.496, 0.9673, 0.3361], ["O", 0.2831, 0.4748, 0.8257], ["Ga", 0.3932, 0.3445, 0.8269], ["O", 0.7595, 0.3962, 0.5555], ["O", 0.4642, 0.0843, 0.0831], ["O", 0.2334, 0.0235, 0.9291], ["O", 0.7187, 0.0847, 0.2163], ["O", 0.1161, 0.0046, 0.4675], ["O", 0.0778, 0.5832, 0.8461], ["O", 0.0423, 0.1248, 0.8246], ["Ga", 0.2982, 0.7384, 0.6481], ["Ga", 0.6716, 0.9205, 0.8541], ["Ga", 0.9548, 0.3347, 0.062], ["Ga", 0.5305, 0.6678, 0.5591], ["O", 0.0025, 0.782, 0.4498], ["Ga", 0.9768, 0.9771, 0.8685], ["O", 0.3938, 0.3177, 0.6623], ["O", 0.6943, 0.7171, 0.5639], ["Ga", 0.2306, 0.265, 0.5856], ["O", 0.55, 0.7077, 0.3944], ["O", 0.207, 0.0782, 0.1828], ["O", 0.1025, 0.3802, 0.9951], ["Ga", 0.7761, 0.2414, 0.5318], ["Ga", 0.4795, 0.4327, 0.2931], ["O", 0.5053, 0.1285, 0.3109], ["O", 0.511, 0.5663, 0.2022], ["Ga", 0.0102, 0.7055, 0.9478], ["O", 0.5435, 0.521, 0.6394], ["O", 0.1347, 0.7107, 0.63]]}, "run_times": ["r²SCAN and HSE06 on the channel's crystal in our DFT code (8 atoms): 322 s on 16 vCPUs (Intel Xeon).", "melt, quench and vibrations of the glass with PET-MAD, 6 runs (120 atoms): 1,070 to 3,274 s each on 4 vCPUs (AMD EPYC, Intel Xeon).", "r²SCAN relaxation of the glass in our DFT code, 6 runs (120 atoms): 166 to 704 s each on 16 vCPUs (AMD EPYC, Intel Xeon).", "levels of the glass in our DFT code, once with HSE06 and twice with dielectric-dependent PBE0, 6 runs (120 atoms): 421 to 1,448 s each on 16 vCPUs (AMD EPYC, Intel Xeon).", "melt and quench of the insulator on the channel with PET-MAD, 10 runs (263 atoms): 583 to 2,825 s each on 16 vCPUs (AMD EPYC, Intel Xeon).", "r²SCAN relaxation of the stack in our DFT code, 10 runs (263 atoms): 262 to 551 s each on 16 vCPUs (AMD EPYC, Intel Xeon)."]}